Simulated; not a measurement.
{"step": "AlCl* + H* → Al* + HCl*", "face": "NiAl(110)", "about": "Part of a network of reactions for the thermal atomic layer deposition of NiAl on itself. The slab was cut from the crystal at rev-vdW-DF2's lattice (a = 2.881 Å), and is 6.2 Å thick, with its lowest 50% of atoms held and Al and Ni outermost. In rev-vdW-DF2 it had the lowest surface energy of 8 endings of 5 low-index faces that aren't polar, each in its smallest cell, at chemical potentials midway between those of the film's equilibria with its two neighbouring solids. In rev-vdW-DF2's tests of this slab with Cl, CO and an adatom, a finer k-mesh than the energies' moved an energy of adsorption by up to 0.02 eV (1.2%), a wider cell (where the site was the same) by 0.01 eV (1.1%), and more held layers by 0.04 eV (2.9%), where the percentages are of those energies' mean size.", "method": "Plane-wave PAW DFT in our DFT code. rev-vdW-DF2 made the structures and vibrations, from starts that learned potentials proposed, and r²SCAN+rVV10, optB88-vdW and RPBE are single points on those structures. optB88-vdW is close kin to rev-vdW-DF2, so their agreement shows little, and RPBE has no dispersion, so it binds large fragments too weakly. A star marks what is adsorbed. Each fragment is alone in its cell on a clean face, where a film that grows is crowded and rough. Energies are electronic, with no zero-point energy unless they say so. The slab is Al32Ni32, with its lowest 32 atoms held, in a cell of 0.94 nm² by 25 Å, with a dipole correction. Its k-mesh is 2×2 shifted for structures and 3×3 for energies, which are extrapolated from a Gaussian smearing of 0.2 eV. Each energy had a search for lower electronic states. rev-vdW-DF2's also tested for a magnet, and the other methods have spin only where it found one. Wavenumbers are with the slab held still, so by the reduced mass the stretch of a bond to one of its atoms is too low, by up to about half where that atom is much the lighter. Reactants and products are each at their lowest found, and apart, from runs that aren't among those timed here. Atoms count as bonded within 1.22 times the sum of their covalent radii plus 0.1 Å, and hollows of different stacking aren't told apart.", "search": "The learned potential PET-MAD began 18 scans and 40 guesses with the bonds half made, and refined the lowest, which it also tried at 24 other places. Another learned potential climbed from 32 copies of the lowest tops. DFT tried 2 of the lowest paths, and a lower one may exist. Moves between sites and conformers are taken to be faster than the step. One calculator jumped between all these structures, which is the likely cause of any warning on its trajectory's energy.", "known_errors": ["Against 15 barriers of small molecules on Ru, Rh, Ir and NiAl, derived from measurements (three are those of functionals that match molecular beams, one of them RPBE), the mean absolute error was 0.41 eV (46% of the mean size) in rev-vdW-DF2, 0.50 (55%) in r²SCAN+rVV10, 0.35 (39%) in optB88-vdW and 0.16 (18%) in RPBE. On average rev-vdW-DF2 put the 7 from the gas 0.56 eV (77%) too low, the 5 splittings on the surface 0.29 eV (31%) too low and the 3 recombinations 0.28 eV (22%) too high. In rev-vdW-DF2, 29 differences between them of over 0.2 eV (0.87 on average) were 58% off, and 86% had the right sign. So rev-vdW-DF2 missed our pass mark (0.2 eV and 25%, with differences under 50% off and 85% right in sign). RPBE met it. Trends between faces are barely tested. No measured case had a halogen, a precursor or a large ligand, or was on Mo or a silicide.", "In all 26 whole reactions that were checked against tabulated enthalpies (of metal halides, carbonyls and RuO₄), all four methods put the way from the gaseous precursor to the film too far uphill, by a mean 1.6 to 1.9 eV a molecule (47% to 57% of the mean size). Their spread doesn't show this error, and how it's shared among the steps is unknown.", "A random 162 steps were searched again on PET-MAD alone, about three times as hard and from another seed. In rev-vdW-DF2 its top was over 0.1 eV lower (about 14% of a typical barrier) in 24, and that much higher in 11. Only 10 of the lower ones were converged saddles that lead to the products, and those were at most 0.5 eV lower.", "As a test of the program alone, VASP made r²SCAN+rVV10 single points on the same structures for 1099 steps of smaller fragments without spin. Its barriers differed from our DFT code's by a mean 0.004 eV (0.6% of their mean size), and by at most 0.03."], "outcome": "The top is a saddle that was converged on DFT's forces, with a negative curvature along its mode. DFT relaxations from its two sides gave the structures before and after it. Those could stop at 0.05 eV/Å, so either may be a shelf and no true minimum.", "top_above_the_reactants_eV": {"rev-vdW-DF2": 2.19, "r²SCAN+rVV10": 2.53, "optB88-vdW": 2.21, "RPBE": 2.24, "range": "0.34 eV, 15% of their mean size (0.34 eV without RPBE)"}, "reaction_energy_eV": {"rev-vdW-DF2": 2.2, "r²SCAN+rVV10": 2.6, "optB88-vdW": 2.16, "RPBE": 2.19, "range": "0.44 eV, 19% of their mean size (0.44 eV without RPBE)", "signs": "agree"}, "rates": {"about": "By transition-state theory, at kT/h over the highest in free energy of the top and the two sides, with no tunnelling, diffusion or count of equivalent paths. Where two fragments meet, a constant is per site, and is to be multiplied by both coverages. The adsorbate's atoms vibrate harmonically on a rigid slab, with imaginary modes and those under 50 cm⁻¹ raised to that, which understates the entropy of what is loosely bound.", "°C": [200, 300, 400], "forward": {"rev-vdW-DF2_zero_point_change_to_the_top_eV": -0.03, "rev-vdW-DF2_prefactor_over_the_top_at_300_°C_per_s": "9.0e+12", "log10_rate_constant_per_s": {"rev-vdW-DF2": [-10.1, -6.0, -3.1], "r²SCAN+rVV10": [-13.7, -9.0, -5.7], "optB88-vdW": [-10.3, -6.2, -3.3], "RPBE": [-10.6, -6.5, -3.5], "range": [3.6, 3.0, 2.6], "range_without_RPBE": [3.6, 3.0, 2.6]}}, "backward": {"rev-vdW-DF2_zero_point_change_to_the_top_eV": -0.02, "rev-vdW-DF2_prefactor_over_the_top_at_300_°C_per_s": "5.7e+11", "log10_rate_constant_per_s": {"rev-vdW-DF2": [12.1, 12.0, 11.9], "r²SCAN+rVV10": [12.7, 12.5, 12.4], "optB88-vdW": [11.5, 11.6, 11.6], "RPBE": [11.4, 11.4, 11.5], "range": [1.3, 1.1, 0.9], "range_without_RPBE": [1.2, 0.9, 0.8]}}}, "in_rev-vdW-DF2": {"apart": {"AlCl*": "Al to 2 Al and 2 Ni", "H*": "H to 1 Al and 2 Ni", "Al*": "Al to 2 Al and 2 Ni", "HCl*": "no bond to the slab"}, "along_the_path": {"before": {"eV_against_the_top_on_the_structures_mesh": -2.02, "parting_Al1–Cl2_Å": 2.1, "forming_Cl2–H3_Å": 3.1, "bonded": "Al to 2 Al and 2 Ni; H to 1 Ni"}, "top": {"eV_against_the_top_on_the_structures_mesh": 0.0, "parting_Al1–Cl2_Å": 2.72, "forming_Cl2–H3_Å": 1.38, "bonded": "Al to 2 Al and 2 Ni"}, "after": {"eV_against_the_top_on_the_structures_mesh": -0.03, "parting_Al1–Cl2_Å": 3.52, "forming_Cl2–H3_Å": 1.32, "bonded": "Al to 2 Al and 2 Ni"}}, "at_the_top": {"bonds_to_the_slab_Å": {"Al1–Ni(s)": [2.34, 2.38], "Al1–Al(s)": [2.77, 2.77]}, "own_bonds_Å": {"Al1–Cl2": 2.72, "Cl2–H3": 1.38}, "bader_charge_e": 0.64, "bader_charges_e": {"Al1": 0.82, "Cl2": -0.44, "H3": 0.26}, "work_function_eV": {"clean": 4.89, "with_it": 4.53}, "d_band_centre_of_the_bonded_atoms_when_clean_eV": -1.53, "largest_move_of_a_slab_atom_Å": 0.11, "wavenumbers_cm-1": "78i 34 61 134 161 251 405 419 1706", "structure_Å": "Al1 0.00 0.00 1.74; Cl2 1.27 1.79 3.36; H3 1.51 2.13 2.04; Al(s) -1.72 1.23 -0.04; Al(s) 1.74 -1.21 -0.04; Ni(s) -0.85 -1.21 -0.07; Ni(s) 0.86 1.22 -0.12"}}, "notes": ["In r²SCAN+rVV10 the top lies below the reactants or the products, so the barrier is only the rise to the higher of those."], "run_times": ["a search for a fragment's poses with the learned potential PET-MAD (66 atoms): 105 s on 16 vCPUs (AMD EPYC).", "a search for a step's saddles with the learned potential PET-MAD (67 atoms): 1,427 s on 16 vCPUs (AMD EPYC).", "rev-vdW-DF2 search for a saddle and its ends in our DFT code, with the learned potential PET-MAD choosing the steps, 2 runs (67 atoms): 330 to 346 s each on 16 vCPUs (AMD EPYC).", "rev-vdW-DF2 relaxation of a slab in our DFT code (64 atoms): 23 s on 16 vCPUs (AMD EPYC).", "rev-vdW-DF2 single point on a slab in our DFT code, with a search for lower electronic states, 3 runs (64 to 67 atoms): 12 to 216 s each on 16 vCPUs (AMD EPYC).", "r²SCAN+rVV10 single point on a slab in our DFT code, with a search for lower electronic states, 2 runs (64 to 67 atoms): 68 to 100 s each on 16 vCPUs (AMD EPYC).", "optB88-vdW single point on a slab in our DFT code, with a search for lower electronic states, 2 runs (64 to 67 atoms): 25 to 37 s each on 16 vCPUs (AMD EPYC).", "RPBE single point on a slab in our DFT code, with a search for lower electronic states, 2 runs (64 to 67 atoms): 17 to 32 s each on 16 vCPUs (AMD EPYC).", "searches for saddles and their ends with a learned potential, and not DFT (67 atoms): 24 s on one shared H100.", "rev-vdW-DF2 force constants of an adsorbate by finite differences in our DFT code (67 atoms): 177 s on 16 vCPUs (AMD EPYC)."]}